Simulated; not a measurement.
{"formula": "Sr2Pd2Zn", "space_group": "Immm", "property": "orbital make-up of the electronic states", "method": {"name": "r²SCAN, with Löwdin's projections of the states", "program": "our DFT code", "known_error": "In our tests on 61 crystals, our DFT code and VASP agreed within 0.05 eV on a centre and 1 point on a share nine times in ten, but another choice of orbitals often changes a share by 10 to 60% of itself, and typically moves a centre by 0.1 eV, or by 0.3 for an early metal's d and 0.7 for a metal's p."}, "notes": ["Our DFT code projects the states on free atoms' orbitals, made orthogonal by Löwdin's method, and our own script averages over energy, so counts and shares are approximate.", "A shell's centre is the mean energy of the middle 80% of its filled states, over all its element's atoms, and its marks are the means around their 10% and 90% points. Its count includes its share of the bonds, so a formally empty shell has one too.", "In our tests against measurement (in arXiv:1505.05245 and arXiv:2007.11150), r²SCAN put the d states of Zn and Cd 1.6 to 3.2 eV too high.", "Energies are from the Fermi level, and states are counted down to −12 eV, or −17 for Zn 3d. A shell may have gaps between its marks, so its centre is a mean and needn't be a level. Weight in a distant band can pull a mark far out, and the centre too.", "Densities of states are of both spins, and are converged to about 5%, except beside narrow peaks and in dips. Those at the Fermi level are averaged over about 0.1 eV, so beside a steep edge they take in its tail.", "The empty d shell of Sr is projected on for the shares, and not for the counts.", "The d shell of Sr is wide enough to take in part of the neighbours' states, so its weight at the Fermi level can be too high."], "caution": "Some of these results are doubtful; see the notes after them.", "values": {"filled_shells": {"Pd 4d": {"electrons_per_atom": 9.7, "centre_eV": -2.95, "lower_mark_eV": -3.8, "upper_mark_eV": -2.1}, "Zn 3d": {"electrons_per_atom": 10.0, "centre_eV": -7.32, "lower_mark_eV": -7.4, "upper_mark_eV": -7.3}}, "states_at_the_fermi_level_per_eV_per_atom": 0.46, "mean_states_per_eV_per_atom_in_ranges_from_the_fermi_level": {"−1.5 to 0 eV": 0.34, "−0.3 to 0 eV": 0.43, "0 to 0.3 eV": 0.44, "0 to 1.5 eV": 0.59}, "shares_at_the_fermi_level_percent": {"Sr 4d": 44, "Pd 4d": 11, "the rest": 44}, "states_at_the_fermi_level_per_eV_per_atom_of_its_element": {"Sr 4d": 0.51, "Pd 4d": 0.13, "Zn 3d": 0.008}}, "structure": {"cell": {"a": 4.371, "b": 5.875, "c": 9.349}, "sites": [["Sr", "4i", 0, 0, 0.3048], ["Pd", "4g", 0, 0.2461, 0], ["Zn", "2b", 0, 0.5, 0.5]], "relaxed_in": "r²SCAN", "starting_structure": "a calculated one, made by putting other elements into a structure from the Materials Project or the Crystallography Open Database and relaxing it with the learned potential PET-OMat"}, "ground_state": {"method": "r²SCAN", "program": "our DFT code", "energy_above_hull_meV_per_atom": 0, "magnetic_order": "none"}, "notes_on_the_results": {"notes": ["Within 1.5 eV of the Fermi level the density of states, per eV and atom and averaged over about 0.1 eV, is highest (0.85) at +1.45 eV. Within 1.5 eV of the Fermi level it is lowest (0.30) at −0.65 eV.", "The rest of the states lies in shells that aren't named, such as most elements' outer s, or in no orbital, as between the atoms. At the Fermi level it is so large that the named shells are a poor description. Most metals' empty p shells aren't projected on, so their neighbours' counts and shares take in part of that weight."]}, "run_times": {"this_property": ["Our DFT code, r²SCAN single point with density of states, 2 runs (5 atoms, 9×9×9 k-mesh, 17×17×17 k-mesh for the density of states): 20 to 36 s each on 16 vCPUs (AMD EPYC).", "Of these, the runs added for the analysis of the shells (methods run: r²SCAN) used 9.6 vCPU-minutes.", "Of these, the runs added for the analysis of the Fermi level (methods run: r²SCAN) used 5.3 vCPU-minutes.", "A calculation may also rest on runs that weren't added for it."]}}